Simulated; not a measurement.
{"formula": "NiPt2Si4", "space_group": "R-3m", "property": "relaxed structure and formation energy", "method": {"name": "r²SCAN", "program": "dft", "known_error": "On alloys and other crystals with few anions or none in our tests, it missed measured formation enthalpies by 0.05 eV per atom and volumes by 1.5% on average. Its competing phases and elements may have used any of our builds. Put on one zero, their energies agreed within 0.13 meV per atom in nine of ten, but about one magnetic run in fifty ended in another state."}, "notes": ["A learned potential took the relaxation's first steps, and DFT finished it. No distortion of lower symmetry was looked for, except any that an order of spins or orbitals brings, so the crystal may be unstable against one.", "The values with spin–orbit coupling rest on a further run, with no atom moved. All the others leave it out.", "The hull is built from a list of measured and predicted phases of these elements, in the same method. Most of those were relaxed by a learned potential and then loosely by DFT, which in a few left the potential's cell as it was.", "In our tests the cohesive energies of 22 transition metals missed by 0.4 eV per atom on average, and a compound carries its elements' errors in proportion.", "The states at the Fermi level are averaged over about 0.1 eV.", "A label such as Si1 counts that element's sites, in the structure's order.", "The formation energy is relative to ferromagnetic fcc Ni, fcc Pt and diamond Si.", "Our list of phases has no other structure of this formula, so none was compared."], "structure": {"cell": {"a": 3.779, "c": 25.299}, "sites": [["Ni", "3a", 0, 0, 0], ["Pt", "6c", 0, 0, 0.0992], ["Si", "6c", 0, 0, 0.1964], ["Si", "6c", 0, 0, 0.3704]], "relaxed_in": "r²SCAN", "before_relaxation": {"source": "a calculated one from the Alexandria database", "space_group": "R-3m", "cell": {"a": 3.807, "c": 25.558}, "sites": [["Ni", "3a", 0, 0, 0], ["Pt", "6c", 0, 0, 0.099], ["Si", "6c", 0, 0, 0.1966], ["Si", "6c", 0, 0, 0.3711]]}}, "values": {"formation_energy_eV_per_atom": -0.47, "energy_above_hull_meV_per_atom": 74, "cohesive_energy_eV_per_atom": 5.43, "band_gap_eV": 0.0, "states_at_fermi_level_per_eV_per_atom": 0.31, "unenhanced_sommerfeld_coefficient_mJ_per_K2_per_mol_of_atoms": 0.74, "density_g_per_cm3": 8.93, "volume_Å3_per_atom": 14.9, "magnetic_order": "none", "formation_energy_with_spin_orbit_eV_per_atom": -0.465, "band_gap_with_spin_orbit_eV": 0.0, "states_at_fermi_level_with_spin_orbit_per_eV_per_atom": 0.31, "dimensions_of_bonding": 3, "is_polar": false, "nearest_neighbours_Å": {"Ni–Si": 2.38, "Pt–Si": 2.38}, "neighbours": {"Ni": "6 Si at 2.38 Å and 2 Pt at 2.51 Å", "Pt": "7 Si (3 at 2.38, 1 at 2.46 and 3 at 2.69 Å) and 1 Ni at 2.51 Å", "Si1": "4 Pt (3 at 2.38 and 1 at 2.46 Å) and 3 Si at 2.65 Å", "Si2": "3 Ni at 2.38 Å and 3 Pt at 2.69 Å"}, "shortest_distances_of_other_pairs_Å": {"Ni–Ni": 3.78, "Pt–Pt": 3.78}, "lowest_mixture_of_other_formulas": [{"formula": "PtSi", "space_group": "Pnma", "share_of_atoms": 0.571, "formation_energy_eV_per_atom": -0.69, "structure_is_from": "the Materials Project"}, {"formula": "NiSi2", "space_group": "Fm-3m", "share_of_atoms": 0.429, "formation_energy_eV_per_atom": -0.351, "structure_is_from": "the Materials Project"}], "energy_above_that_mixture_meV_per_atom": 74}, "notes_on_the_results": {"notes": ["No lower state came from starting with parallel or opposed spins."]}, "run_times": {"relaxation_and_ground_state": ["The learned potential PET-OMat, first guess at the structure, which DFT may not use (7 atoms): 13 s on 4 vCPUs (AMD EPYC).", "r²SCAN single point, 8 runs: from 11 s (7 atoms, 432 k-points, spin-polarised, light settings) to 33 s (14 atoms, 196 k-points, spin-polarised, light settings) on 4 vCPUs (Intel Xeon), summing to 2.5 min.", "r²SCAN single point (14 atoms, 196 k-points, spin-polarised, light settings): 25 s on 16 vCPUs (Intel Xeon).", "r²SCAN relaxation (7 atoms, 432 k-points, 6 steps): 28 s on 4 vCPUs (Intel Xeon).", "r²SCAN single point with band energies (7 atoms, 512 k-points, bands at 267 k-points): 13 s on 16 vCPUs (Intel Xeon).", "r²SCAN single point with density of states (7 atoms, 256 k-points, 2,048-point k-mesh for the density of states): 19 s on 4 vCPUs (Intel Xeon).", "r²SCAN+SOC single point with density of states (7 atoms, 256 k-points, 2,048-point k-mesh for the density of states): 24 s on 16 vCPUs (Intel Xeon).", "Together these used 31 vCPU-minutes."]}}